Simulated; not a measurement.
{"formula": "CsTlCaF6", "space_group": "Imma", "property": "electric field gradients and quadrupole couplings", "method": {"name": "r²SCAN", "program": "dft", "known_error": "In our tests on 74 crystals, 83 quadrupole couplings of various elements lay typically 10% from the measured ones, and within 25% four times in five, though small ones can be far off."}, "notes": ["The gradients are for atoms at rest. Vzz is the tensor's principal value of largest size. A coupling is the size of eQVzz/h, for the isotope's tabulated quadrupole moment Q (Stone, IAEA, INDC(NDS)-0833, 2021). A site's number counts its element's sites in the structure's order.", "Spin–orbit coupling is left out, which can move the gradients at and beside Tl. In our tests it moved some heavy elements' by next to nothing, and Bi's in Bi₂Se₃ by over half.", "We haven't compared a gradient at Tl with measurement, so the known error doesn't cover it.", "The remaining notes are on the crystal's structure and ground state.", "The gap of a halide in r²SCAN is typically 25 to 35% too narrow, by our tests."], "values": {"sites": {"Cs": {"Vzz_1e21_V_per_m2": -3.99, "asymmetry": 0.64, "isotope": "133Cs", "quadrupole_coupling_size_MHz": 0.331, "highest_NQR_line_MHz": 0.068}, "Tl": {"Vzz_1e21_V_per_m2": 12.8, "asymmetry": 0.76}, "Ca": {"Vzz_1e21_V_per_m2": -3.4, "asymmetry": 0.28, "Vzz_axis": "at 17° to its shortest bond (to F)", "isotope": "43Ca", "quadrupole_coupling_size_MHz": 3.35, "highest_NQR_line_MHz": 0.712}, "F1": {"Vzz_1e21_V_per_m2": 0.71, "asymmetry": 0.49}, "F2": {"Vzz_1e21_V_per_m2": 10.7, "asymmetry": 0.42}, "F3": {"Vzz_1e21_V_per_m2": 9.79, "asymmetry": 0.16}}}, "structure": {"cell": {"a": 7.996, "b": 8.188, "c": 11.601}, "sites": [["Cs", "4e", 0, 0.25, 0.581], ["Tl", "4a", 0, 0, 0], ["Ca", "4c", 0.25, 0.25, 0.25], ["F", "4e", 0, 0.25, 0.3265], ["F", "4e", 0, 0.25, 0.9283], ["F", "16j", 0.1988, 0.0538, 0.118]], "relaxed_in": "r²SCAN", "starting_structure": "a calculated one from the Alexandria database"}, "ground_state": {"method": "r²SCAN", "program": "dft", "energy_above_hull_meV_per_atom": 62, "magnetic_order": "none"}, "run_times": {"this_property": ["r²SCAN single point with electric field gradients (18 atoms, 5×5×5 k-mesh): 39 s on 4 vCPUs (Intel Xeon)."]}}